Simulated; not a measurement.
{"formula": "K2UZr2Se6", "space_group": "C2/m", "property": "electric field gradients and quadrupole couplings", "method": {"name": "r²SCAN+rVV10", "program": "dft", "known_error": "In our tests on 74 crystals, none a known magnet or with a U, 83 quadrupole couplings lay typically 10% from the measured ones, but small ones can be far off, and in four salts with nearly degenerate d orbitals Fe's Mössbauer splittings were mostly 1.6 to 3 times too large."}, "notes": ["The gradients are for atoms at rest. Vzz is the tensor's principal value of largest size. A coupling is the size of eQVzz/h, for the isotope's tabulated quadrupole moment Q (Stone, IAEA, INDC(NDS)-0833, 2021). A site's number counts its element's sites in the structure's order.", "Spin–orbit coupling is left out, which can move the gradients at and beside U. In our tests it moved some heavy elements' by next to nothing, and Bi's in Bi₂Se₃ by over half.", "The gradients are those of the magnetic state, whose order, uneven filling of the orbitals or slight distortion can give a site a gradient or an asymmetry that the structure's symmetry forbids. Where it makes a site's atoms differ, the largest is given. An NQR line leaves out the hyperfine field of that order, which would split it.", "The remaining notes are on the crystal's structure and ground state.", "A partly filled 5f shell has several states in r²SCAN, and a calculation can end in one that is up to 0.1 eV per atom above the lowest, with another gap and another ranking of the magnetic orders. In our tests, r²SCAN's volumes for metals with moments on uranium ran from 4% too small to 7% too large.", "DFT can miss strong correlation in the 5f bands of uranium, so the real states at the Fermi level may be quite different.", "r²SCAN+rVV10 can give a metal moments that are too large, or that the real one lacks, and can choose the wrong order."], "caution": "Some of these results are doubtful; see the notes after them.", "structure": {"cell": {"a": 6.809, "b": 11.904, "c": 8.105, "beta": 105.87}, "sites": [["K", "4g", 0, 0.1621, 0], ["U", "2c", 0, 0, 0.5], ["Zr", "4h", 0, 0.3329, 0.5], ["Se", "4i", 0.2882, 0, 0.2945], ["Se", "8j", 0.2416, 0.1747, 0.7046]], "relaxed_in": "r²SCAN+rVV10", "starting_structure": "a calculated one from the Alexandria database"}, "values": {"sites": {"K": {"Vzz_1e21_V_per_m2": -1.63, "asymmetry": 0.15, "Vzz_axis": "at 42° to its shortest bond (to Se)", "isotope": "39K", "quadrupole_coupling_size_MHz": 2.38, "highest_NQR_line_MHz": 1.19}, "U": {"Vzz_1e21_V_per_m2": null}, "Zr": {"Vzz_1e21_V_per_m2": -1.75, "asymmetry": 0.06, "isotope": "91Zr", "quadrupole_coupling_size_MHz": 7.45, "highest_NQR_line_MHz": 2.23}, "Se1": {"Vzz_1e21_V_per_m2": -3.63, "asymmetry": 0.26}, "Se2": {"Vzz_1e21_V_per_m2": -3.71, "asymmetry": 0.19}}}, "ground_state": {"method": "r²SCAN+rVV10", "program": "dft", "energy_above_hull_meV_per_atom": 27, "magnetic_order": "antiferromagnetic", "kind_of_order_is_decided_in_this_method": false}, "notes_on_the_results": {"notes": ["In 10²¹ V/m², Vzz comes out as +3.46 (asymmetry 0.02) at U. That isn't given as a value, since the f shell may be partly filled, and this calculation can't be relied on for which of its orbitals are filled.", "At Zr, Se1 and Se2, a coarser mesh of k-points may change the gradient by up to a quarter, or by 0.04 × 10²¹ V/m² where it is small.", "The remaining notes are on the crystal's structure and ground state.", "The ground state's moments on uranium are the spins alone, without the orbital moments that spin–orbit coupling brings. The real moments on uranium, and their order, may be quite different, and in many such metals they vanish.", "The magnetic order is undecided, since the lowest states are too close to rank with confidence."]}, "run_times": {"this_property": ["r²SCAN+rVV10 single point with electric field gradients, 2 runs (22 atoms, spin-polarised): 4.3 min (180 k-points) and 8.4 min (320 k-points) on 16 vCPUs (Intel Xeon)."]}}